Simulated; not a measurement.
{"formula": "Mg2Ag3Ga4", "space_group": "C2/m", "property": "orbital make-up of the electronic states", "method": {"name": "r²SCAN, with Löwdin's projections of the states", "program": "our DFT code", "known_error": "In our tests on 61 crystals, our DFT code and VASP agreed within 0.05 eV on a centre and 1 point on a share nine times in ten, but another choice of orbitals often changes a share by 10 to 60% of itself, and typically moves a centre by 0.1 eV, or by 0.3 for an early metal's d and 0.7 for a metal's p."}, "notes": ["Our DFT code projects the states on free atoms' orbitals, made orthogonal by Löwdin's method, and our own script averages over energy, so counts and shares are approximate.", "A shell's centre is the mean energy of the middle 80% of its filled states, over all its element's atoms, and its marks are the means around their 10% and 90% points. Its count includes its share of the bonds, so a formally empty shell has one too.", "Energies are from the Fermi level, and states are counted down to −12 eV, or −17 for Ga 4s and Ga 4p. A shell may have gaps between its marks, so its centre is a mean and needn't be a level. Weight in a distant band can pull a mark far out, and the centre too.", "Densities of states are of both spins, and are converged to about 5%, except beside narrow peaks and in dips. Those at the Fermi level are averaged over about 0.1 eV, so beside a steep edge they take in its tail.", "The rest of the states lies in shells that aren't named, such as most elements' outer s, or in no orbital, as between the atoms. Most metals' empty p shells aren't projected on, so their neighbours' counts and shares take in part of that weight."], "structure": {"cell": {"a": 9.368, "b": 4.11, "c": 8.706, "beta": 110.61}, "sites": [["Mg", "4i", 0.3301, 0, 0.7775], ["Ag", "2a", 0, 0, 0], ["Ag", "4i", 0.3347, 0, 0.443], ["Ga", "4i", 0.0059, 0, 0.3362], ["Ga", "4i", 0.339, 0, 0.1171]], "relaxed_in": "r²SCAN", "starting_structure": "a calculated one from the Alexandria database"}, "values": {"filled_shells": {"Ag 4d": {"electrons_per_atom": 9.8, "centre_eV": -5.52, "lower_mark_eV": -6.4, "upper_mark_eV": -4.3}, "Ga 4s": {"electrons_per_atom": 1.4, "centre_eV": -6.17, "lower_mark_eV": -9.5, "upper_mark_eV": -1.3}, "Ga 4p": {"electrons_per_atom": 2.6, "centre_eV": -3.59, "lower_mark_eV": -7.8, "upper_mark_eV": -0.7}}, "states_at_the_fermi_level_per_eV_per_atom": 0.27, "mean_states_per_eV_per_atom_in_ranges_from_the_fermi_level": {"−1.5 to 0 eV": 0.31, "−0.3 to 0 eV": 0.27, "0 to 0.3 eV": 0.28, "0 to 1.5 eV": 0.32}, "shares_at_the_fermi_level_percent": {"Ga 4p": 58, "Ga 4s": 15, "Ag 4d": 7, "the rest": 21}, "states_at_the_fermi_level_per_eV_per_atom_of_its_element": {"Ag 4d": 0.06, "Ga 4s": 0.089, "Ga 4p": 0.35}}, "ground_state": {"method": "r²SCAN", "program": "our DFT code", "energy_above_hull_meV_per_atom": 68, "magnetic_order": "none"}, "notes_on_the_results": {"notes": ["Within 1.5 eV of the Fermi level the density of states, per eV and atom and averaged over about 0.1 eV, is highest (0.36) at +0.55 eV. Within 1.5 eV of the Fermi level it is lowest (0.27) at −0.05 eV."]}, "run_times": {"this_property": ["Our DFT code, r²SCAN single point with density of states (9 atoms, 10×10×10 k-mesh, 18×18×18 k-mesh for the density of states): 1.8 min on 16 vCPUs (AMD EPYC)."]}}